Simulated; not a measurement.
{"series": "A free film of a compound in the phase monoclinic (P2₁/c) with (-111) faces, 6 layers of cations thick, at its crystal's own lattice, bare, doped with 1 × (1 La for the host's cation and 1 interstitial H) in the cell", "what_changes": "the compound", "about": "These values are gathered from the members' own records, and the series may have further members that aren't given here. A pair of members is compared in the methods that have both. The methods disagree on it if two put it in opposite orders, each by more than any stated margin, and it's otherwise too close to tell if one is within that margin. Signs are counted likewise. A percentage is null where the mean size is within the margin. Agreement between methods doesn't show that they're right.", "quantities": [{"quantity": "the segregation energy from the middle to the top layer, in eV for each atom of the first-named dopant", "methods_and_checks": ["Single points, in VASP unless another code is named, on r²SCAN+rVV10 structures that the learned potential PET-MAD searched, at 0 K with static nuclei. One-shot HSE06 is HSE06's energy and levels on r²SCAN+rVV10's orbitals, without self-consistency. Each member is in the lowest form that was found to keep its phase and its dopants' depth, and their sites in those needn't be alike. r²SCAN+rVV10's segregation energies, against 4 estimated from annealed surfaces (Y in ZrO2 and Al2O3, Ca in MgO and Mg in Al2O3): 143% off on average (our mark is 50%), and 3 are too large in size; 4 of 4 have the right sign. This missed our marks. Their trends across dopants, and the solution energies, are unchecked. A search with twice the effort, from another seed, found a lower form, by over 0.05 eV a cell, in 3 of 35 of the dopants' depths that keep their phase. The largest gain was 1.05 eV a cell, or 70% of their mean solution energy."], "members": [{"member": "HfO2", "r²SCAN+rVV10": -2.943, "r²SCAN": -2.95, "PBEsol": -2.661, "LDA": -2.7, "one-shot HSE06": -2.975}, {"member": "ZrO2", "r²SCAN+rVV10": -2.509, "r²SCAN": -2.532, "PBEsol": -2.339, "LDA": -2.389, "one-shot HSE06": -2.663}, {"member": "Hf0.5Zr0.5O2", "r²SCAN+rVV10": -2.646, "r²SCAN": -2.659, "PBEsol": -2.445, "LDA": -2.489, "one-shot HSE06": -2.749}], "agreement": {"margin": 0.03, "all methods": {"on_each_member's_sign": {"agree": 3, "disagree": 0}, "on_each_pair's_order": {"agree": 3, "disagree": 0}}, "r²SCAN against r²SCAN+rVV10": {"on_each_member's_sign": {"agree": 3, "disagree": 0}, "on_each_pair's_order": {"agree": 3, "disagree": 0}, "mean_difference": -0.0143, "mean_absolute_difference_as_percent_of_the_mean_size": 0.5, "mean_absolute_difference_in_changes_between_members_as_percent_of_their_mean_size": 3.7}, "PBEsol against r²SCAN+rVV10": {"on_each_member's_sign": {"agree": 3, "disagree": 0}, "on_each_pair's_order": {"agree": 3, "disagree": 0}, "mean_difference": 0.218, "mean_absolute_difference_as_percent_of_the_mean_size": 8.1, "mean_absolute_difference_in_changes_between_members_as_percent_of_their_mean_size": 25.8}, "LDA against r²SCAN+rVV10": {"on_each_member's_sign": {"agree": 3, "disagree": 0}, "on_each_pair's_order": {"agree": 3, "disagree": 0}, "mean_difference": 0.173, "mean_absolute_difference_as_percent_of_the_mean_size": 6.4, "mean_absolute_difference_in_changes_between_members_as_percent_of_their_mean_size": 28.3}, "one-shot HSE06 against r²SCAN+rVV10": {"on_each_member's_sign": {"agree": 3, "disagree": 0}, "on_each_pair's_order": {"agree": 3, "disagree": 0}, "mean_difference": -0.0963, "mean_absolute_difference_as_percent_of_the_mean_size": 3.6, "mean_absolute_difference_in_changes_between_members_as_percent_of_their_mean_size": 28.1}}}, {"quantity": "the segregation energy from the middle to the second layer, in eV for each atom of the first-named dopant", "methods_and_checks": ["Single points, in VASP unless another code is named, on r²SCAN+rVV10 structures that the learned potential PET-MAD searched, at 0 K with static nuclei. One-shot HSE06 is HSE06's energy and levels on r²SCAN+rVV10's orbitals, without self-consistency. Each member is in the lowest form that was found to keep its phase and its dopants' depth, and their sites in those needn't be alike. r²SCAN+rVV10's segregation energies, against 4 estimated from annealed surfaces (Y in ZrO2 and Al2O3, Ca in MgO and Mg in Al2O3): 143% off on average (our mark is 50%), and 3 are too large in size; 4 of 4 have the right sign. This missed our marks. Their trends across dopants, and the solution energies, are unchecked. A search with twice the effort, from another seed, found a lower form, by over 0.05 eV a cell, in 3 of 35 of the dopants' depths that keep their phase. The largest gain was 1.05 eV a cell, or 70% of their mean solution energy."], "members": [{"member": "HfO2", "r²SCAN+rVV10": -0.09, "r²SCAN": -0.098, "PBEsol": -0.085, "LDA": -0.084, "one-shot HSE06": -0.111}, {"member": "ZrO2", "r²SCAN+rVV10": -0.074, "r²SCAN": -0.085, "PBEsol": -0.08, "LDA": -0.071, "one-shot HSE06": -0.104}, {"member": "Hf0.5Zr0.5O2", "r²SCAN+rVV10": 0.012, "r²SCAN": -0.003, "PBEsol": -0.016, "LDA": -0.003, "one-shot HSE06": -0.041}], "agreement": {"margin": 0.03, "all methods": {"on_each_member's_sign": {"agree": 2, "disagree": 0, "too_close_to_tell": 1}, "on_each_pair's_order": {"agree": 2, "disagree": 0, "too_close_to_tell": 1}}, "r²SCAN against r²SCAN+rVV10": {"on_each_member's_sign": {"agree": 2, "disagree": 0, "too_close_to_tell": 1}, "on_each_pair's_order": {"agree": 2, "disagree": 0, "too_close_to_tell": 1}, "mean_difference": -0.0113, "mean_absolute_difference_as_percent_of_the_mean_size": 19.3, "mean_absolute_difference_in_changes_between_members_as_percent_of_their_mean_size": 6.9}, "PBEsol against r²SCAN+rVV10": {"on_each_member's_sign": {"agree": 2, "disagree": 0, "too_close_to_tell": 1}, "on_each_pair's_order": {"agree": 2, "disagree": 0, "too_close_to_tell": 1}, "mean_difference": -0.00967, "mean_absolute_difference_as_percent_of_the_mean_size": 22.2, "mean_absolute_difference_in_changes_between_members_as_percent_of_their_mean_size": 32.4}, "LDA against r²SCAN+rVV10": {"on_each_member's_sign": {"agree": 2, "disagree": 0, "too_close_to_tell": 1}, "on_each_pair's_order": {"agree": 2, "disagree": 0, "too_close_to_tell": 1}, "mean_difference": -0.002, "mean_absolute_difference_as_percent_of_the_mean_size": 13.6, "mean_absolute_difference_in_changes_between_members_as_percent_of_their_mean_size": 20.6}, "one-shot HSE06 against r²SCAN+rVV10": {"on_each_member's_sign": {"agree": 2, "disagree": 0, "too_close_to_tell": 1}, "on_each_pair's_order": {"agree": 2, "disagree": 0, "too_close_to_tell": 1}, "mean_difference": -0.0347, "mean_absolute_difference_as_percent_of_the_mean_size": 59.1, "mean_absolute_difference_in_changes_between_members_as_percent_of_their_mean_size": 31.4}}}, {"quantity": "the segregation energy from the second to the top layer, in eV for each atom of the first-named dopant", "methods_and_checks": ["Single points, in VASP unless another code is named, on r²SCAN+rVV10 structures that the learned potential PET-MAD searched, at 0 K with static nuclei. One-shot HSE06 is HSE06's energy and levels on r²SCAN+rVV10's orbitals, without self-consistency. Each member is in the lowest form that was found to keep its phase and its dopants' depth, and their sites in those needn't be alike. r²SCAN+rVV10's segregation energies, against 4 estimated from annealed surfaces (Y in ZrO2 and Al2O3, Ca in MgO and Mg in Al2O3): 143% off on average (our mark is 50%), and 3 are too large in size; 4 of 4 have the right sign. This missed our marks. Their trends across dopants, and the solution energies, are unchecked. A search with twice the effort, from another seed, found a lower form, by over 0.05 eV a cell, in 3 of 35 of the dopants' depths that keep their phase. The largest gain was 1.05 eV a cell, or 70% of their mean solution energy."], "members": [{"member": "HfO2", "r²SCAN+rVV10": -2.854, "r²SCAN": -2.853, "PBEsol": -2.576, "LDA": -2.616, "one-shot HSE06": -2.863}, {"member": "ZrO2", "r²SCAN+rVV10": -2.435, "r²SCAN": -2.447, "PBEsol": -2.259, "LDA": -2.318, "one-shot HSE06": -2.559}, {"member": "Hf0.5Zr0.5O2", "r²SCAN+rVV10": -2.659, "r²SCAN": -2.655, "PBEsol": -2.429, "LDA": -2.486, "one-shot HSE06": -2.707}], "agreement": {"margin": 0.03, "all methods": {"on_each_member's_sign": {"agree": 3, "disagree": 0}, "on_each_pair's_order": {"agree": 3, "disagree": 0}}, "r²SCAN against r²SCAN+rVV10": {"on_each_member's_sign": {"agree": 3, "disagree": 0}, "on_each_pair's_order": {"agree": 3, "disagree": 0}, "mean_difference": -0.00233, "mean_absolute_difference_as_percent_of_the_mean_size": 0.2, "mean_absolute_difference_in_changes_between_members_as_percent_of_their_mean_size": 3.8}, "PBEsol against r²SCAN+rVV10": {"on_each_member's_sign": {"agree": 3, "disagree": 0}, "on_each_pair's_order": {"agree": 3, "disagree": 0}, "mean_difference": 0.228, "mean_absolute_difference_as_percent_of_the_mean_size": 8.6, "mean_absolute_difference_in_changes_between_members_as_percent_of_their_mean_size": 24.3}, "LDA against r²SCAN+rVV10": {"on_each_member's_sign": {"agree": 3, "disagree": 0}, "on_each_pair's_order": {"agree": 3, "disagree": 0}, "mean_difference": 0.176, "mean_absolute_difference_as_percent_of_the_mean_size": 6.6, "mean_absolute_difference_in_changes_between_members_as_percent_of_their_mean_size": 28.9}, "one-shot HSE06 against r²SCAN+rVV10": {"on_each_member's_sign": {"agree": 3, "disagree": 0}, "on_each_pair's_order": {"agree": 3, "disagree": 0}, "mean_difference": -0.0603, "mean_absolute_difference_as_percent_of_the_mean_size": 2.3, "mean_absolute_difference_in_changes_between_members_as_percent_of_their_mean_size": 27.4}}}, {"quantity": "the solution energy in the middle, against the dopants' and the host's own compounds and free H2O at 0 K, in eV for each atom of the first-named dopant", "methods_and_checks": ["Single points, in VASP unless another code is named, on r²SCAN+rVV10 structures that the learned potential PET-MAD searched, at 0 K with static nuclei. One-shot HSE06 is HSE06's energy and levels on r²SCAN+rVV10's orbitals, without self-consistency. Each member is in the lowest form that was found to keep its phase and its dopants' depth, and their sites in those needn't be alike. r²SCAN+rVV10's segregation energies, against 4 estimated from annealed surfaces (Y in ZrO2 and Al2O3, Ca in MgO and Mg in Al2O3): 143% off on average (our mark is 50%), and 3 are too large in size; 4 of 4 have the right sign. This missed our marks. Their trends across dopants, and the solution energies, are unchecked. A search with twice the effort, from another seed, found a lower form, by over 0.05 eV a cell, in 3 of 35 of the dopants' depths that keep their phase. The largest gain was 1.05 eV a cell, or 70% of their mean solution energy."], "members": [{"member": "HfO2", "r²SCAN+rVV10": 0.984, "r²SCAN": 1.089, "PBEsol": 0.896, "LDA": 0.63, "one-shot HSE06": 1.153}, {"member": "ZrO2", "r²SCAN+rVV10": 0.709, "r²SCAN": 0.817, "PBEsol": 0.672, "LDA": 0.43, "one-shot HSE06": 0.927}, {"member": "Hf0.5Zr0.5O2", "r²SCAN+rVV10": 0.782, "r²SCAN": 0.891, "PBEsol": 0.731, "LDA": 0.475, "one-shot HSE06": 0.986}], "agreement": {"margin": 0.03, "all methods": {"on_each_member's_sign": {"agree": 3, "disagree": 0}, "on_each_pair's_order": {"agree": 3, "disagree": 0}}, "r²SCAN against r²SCAN+rVV10": {"on_each_member's_sign": {"agree": 3, "disagree": 0}, "on_each_pair's_order": {"agree": 3, "disagree": 0}, "mean_difference": 0.107, "mean_absolute_difference_as_percent_of_the_mean_size": 13.0, "mean_absolute_difference_in_changes_between_members_as_percent_of_their_mean_size": 1.5}, "PBEsol against r²SCAN+rVV10": {"on_each_member's_sign": {"agree": 3, "disagree": 0}, "on_each_pair's_order": {"agree": 3, "disagree": 0}, "mean_difference": -0.0587, "mean_absolute_difference_as_percent_of_the_mean_size": 7.1, "mean_absolute_difference_in_changes_between_members_as_percent_of_their_mean_size": 18.5}, "LDA against r²SCAN+rVV10": {"on_each_member's_sign": {"agree": 3, "disagree": 0}, "on_each_pair's_order": {"agree": 3, "disagree": 0}, "mean_difference": -0.313, "mean_absolute_difference_as_percent_of_the_mean_size": 38.0, "mean_absolute_difference_in_changes_between_members_as_percent_of_their_mean_size": 27.3}, "one-shot HSE06 against r²SCAN+rVV10": {"on_each_member's_sign": {"agree": 3, "disagree": 0}, "on_each_pair's_order": {"agree": 3, "disagree": 0}, "mean_difference": 0.197, "mean_absolute_difference_as_percent_of_the_mean_size": 23.9, "mean_absolute_difference_in_changes_between_members_as_percent_of_their_mean_size": 17.8}}}, {"quantity": "the solution energy in the top layer, against the dopants' and the host's own compounds and free H2O at 0 K, in eV for each atom of the first-named dopant", "methods_and_checks": ["Single points, in VASP unless another code is named, on r²SCAN+rVV10 structures that the learned potential PET-MAD searched, at 0 K with static nuclei. One-shot HSE06 is HSE06's energy and levels on r²SCAN+rVV10's orbitals, without self-consistency. Each member is in the lowest form that was found to keep its phase and its dopants' depth, and their sites in those needn't be alike. r²SCAN+rVV10's segregation energies, against 4 estimated from annealed surfaces (Y in ZrO2 and Al2O3, Ca in MgO and Mg in Al2O3): 143% off on average (our mark is 50%), and 3 are too large in size; 4 of 4 have the right sign. This missed our marks. Their trends across dopants, and the solution energies, are unchecked. A search with twice the effort, from another seed, found a lower form, by over 0.05 eV a cell, in 3 of 35 of the dopants' depths that keep their phase. The largest gain was 1.05 eV a cell, or 70% of their mean solution energy."], "members": [{"member": "HfO2", "r²SCAN+rVV10": -1.959, "r²SCAN": -1.861, "PBEsol": -1.766, "LDA": -2.07, "one-shot HSE06": -1.822}, {"member": "ZrO2", "r²SCAN+rVV10": -1.8, "r²SCAN": -1.715, "PBEsol": -1.667, "LDA": -1.959, "one-shot HSE06": -1.736}, {"member": "Hf0.5Zr0.5O2", "r²SCAN+rVV10": -1.864, "r²SCAN": -1.768, "PBEsol": -1.714, "LDA": -2.014, "one-shot HSE06": -1.762}], "agreement": {"margin": 0.03, "all methods": {"on_each_member's_sign": {"agree": 3, "disagree": 0}, "on_each_pair's_order": {"agree": 2, "disagree": 0, "too_close_to_tell": 1}}, "r²SCAN against r²SCAN+rVV10": {"on_each_member's_sign": {"agree": 3, "disagree": 0}, "on_each_pair's_order": {"agree": 3, "disagree": 0}, "mean_difference": 0.093, "mean_absolute_difference_as_percent_of_the_mean_size": 5.0, "mean_absolute_difference_in_changes_between_members_as_percent_of_their_mean_size": 8.2}, "PBEsol against r²SCAN+rVV10": {"on_each_member's_sign": {"agree": 3, "disagree": 0}, "on_each_pair's_order": {"agree": 3, "disagree": 0}, "mean_difference": 0.159, "mean_absolute_difference_as_percent_of_the_mean_size": 8.5, "mean_absolute_difference_in_changes_between_members_as_percent_of_their_mean_size": 37.7}, "LDA against r²SCAN+rVV10": {"on_each_member's_sign": {"agree": 3, "disagree": 0}, "on_each_pair's_order": {"agree": 3, "disagree": 0}, "mean_difference": -0.14, "mean_absolute_difference_as_percent_of_the_mean_size": 7.5, "mean_absolute_difference_in_changes_between_members_as_percent_of_their_mean_size": 30.2}, "one-shot HSE06 against r²SCAN+rVV10": {"on_each_member's_sign": {"agree": 3, "disagree": 0}, "on_each_pair's_order": {"agree": 2, "disagree": 0, "too_close_to_tell": 1}, "mean_difference": 0.101, "mean_absolute_difference_as_percent_of_the_mean_size": 5.4, "mean_absolute_difference_in_changes_between_members_as_percent_of_their_mean_size": 45.9}}}, {"quantity": "the change in the top's vacuum level over the bottom's, with the dopants in the top layer, in eV", "methods_and_checks": ["Single points, in VASP unless another code is named, on r²SCAN+rVV10 structures that the learned potential PET-MAD searched, at 0 K with static nuclei. One-shot HSE06 is HSE06's energy and levels on r²SCAN+rVV10's orbitals, without self-consistency. Each member is in the lowest form that was found to keep its phase and its dopants' depth, and their sites in those needn't be alike. It hasn't been checked against measurements. A search with twice the effort, from another seed, found a lower form, by over 0.05 eV a cell, in 3 of 35 of the dopants' depths that keep their phase. The largest gain was 1.05 eV a cell, or 70% of their mean solution energy. A doped film often has several nearly tied forms, and which is lowest can change the vacuum's step by 1 eV, or as much as its whole size."], "members": [{"member": "HfO2", "r²SCAN+rVV10": -1.39, "r²SCAN": -1.39, "PBEsol": -1.35, "LDA": -1.37}, {"member": "ZrO2", "r²SCAN+rVV10": -1.18, "r²SCAN": -1.18, "PBEsol": -1.15, "LDA": -1.17}, {"member": "Hf0.5Zr0.5O2", "r²SCAN+rVV10": -1.28, "r²SCAN": -1.28, "PBEsol": -1.25, "LDA": -1.27}], "agreement": {"margin": 0.05, "all methods": {"on_each_member's_sign": {"agree": 3, "disagree": 0}, "on_each_pair's_order": {"agree": 3, "disagree": 0}}, "r²SCAN against r²SCAN+rVV10": {"on_each_member's_sign": {"agree": 3, "disagree": 0}, "on_each_pair's_order": {"agree": 3, "disagree": 0}, "mean_difference": 0.0, "mean_absolute_difference_as_percent_of_the_mean_size": 0.0, "mean_absolute_difference_in_changes_between_members_as_percent_of_their_mean_size": 0.0}, "PBEsol against r²SCAN+rVV10": {"on_each_member's_sign": {"agree": 3, "disagree": 0}, "on_each_pair's_order": {"agree": 3, "disagree": 0}, "mean_difference": 0.0333, "mean_absolute_difference_as_percent_of_the_mean_size": 2.6, "mean_absolute_difference_in_changes_between_members_as_percent_of_their_mean_size": 4.8}, "LDA against r²SCAN+rVV10": {"on_each_member's_sign": {"agree": 3, "disagree": 0}, "on_each_pair's_order": {"agree": 3, "disagree": 0}, "mean_difference": 0.0133, "mean_absolute_difference_as_percent_of_the_mean_size": 1.0, "mean_absolute_difference_in_changes_between_members_as_percent_of_their_mean_size": 4.8}}}]}